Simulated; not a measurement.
{"formula": "ZnTiSb2O6", "space_group": "P1", "property": "Pockels effect", "method": {"name": "r²SCAN perturbation theory for χ⁽²⁾, the Raman tensors, the Born charges and the vibrations at Γ, in a clamped cell at 0 K and at low optical frequency", "program": "The DFT code, with our own scripts for combining those by Veithen, Gonze and Ghosez's formula", "known_error": "In our tests on ten bulk crystals with gaps over 1.5 eV in r²SCAN, a main entry was typically 16% from the measured one and 0.6 to 1.3 times it, but three or four times off against films of AlN and GaN, and other entries were rougher."}, "notes": ["r is in Voigt's notation, with x along a and y in the plane of a and b. Symmetry gives the entries that aren't listed, and all change sign in the inverted crystal.", "Each largest value is over all polarisations of the light and directions of the field. The field's sense, which isn't given, is the one that makes r positive, and its parts' signs follow that.", "A field E changes the refractive index n by −n³rE/2.", "The electrons' and the ions' parts are given for the six largest entries only.", "r²SCAN can make the gap of an oxide of Zn far too narrow and the electrons' response too large, as in our tests it made ZnO's d₃₃ three times what Zu et al. (arXiv:2304.14532) measured.", "The values leave out spin–orbit coupling.", "The remaining notes are on the crystal's structure and ground state.", "The gap in r²SCAN is typically 20 to 30% too narrow, by our tests."], "values": {"largest_r_pm_per_V": 21.4, "largest_n3r_pm_per_V": 220, "largest_n3r_over_the_permittivity_along_the_field_pm_per_V": 9.05, "of_the_largest_r": {"light_polarised": "at θ = 59° from z and φ = −14° from x", "field": "at θ = 82° from z and φ = 0° from x", "electrons_part_pm_per_V": 2.03, "ions_part_pm_per_V": 19.4, "clamped_permittivity_along_the_field": 40.8, "vibrations_that_give_most": [{"frequency_cm-1": 69, "part_pm_per_V": 13.4, "kinetic_energy": "56% on Sb and 31% on O"}]}, "of_the_largest_n3r_over_the_permittivity": {"light_polarised": "at θ = 64° from z and φ = −21° from x", "field": "at θ = 42° from z and φ = −34° from x", "refractive_index": 2.18, "r_pm_per_V": 14.3, "electrons_part_pm_per_V": 1.84, "ions_part_pm_per_V": 12.4, "clamped_permittivity_along_the_field": 16.3, "vibrations_that_give_most": [{"frequency_cm-1": 69, "part_pm_per_V": 6.17, "kinetic_energy": "56% on Sb and 31% on O"}, {"frequency_cm-1": 315, "part_pm_per_V": 1.35, "kinetic_energy": "65% on O, 17% on Ti and 14% on Sb"}]}, "r_pm_per_V": {"r11": 12.3, "r51": 11.9, "r21": -11.1, "r22": -7.84, "r61": -5.47, "r13": 4.32, "r41": -4.26, "r42": 3.25, "r23": 2.12, "r32": -1.79, "r43": -1.49, "r33": 1.45, "r12": 1.29, "r53": -1.18, "r62": -0.83, "r31": 0.83, "r63": -0.71, "r52": 0.33}, "electrons_parts_pm_per_V": {"r11": 1.52, "r51": 0.83, "r21": -0.15, "r22": -0.55, "r61": -0.36, "r13": 0.7}, "ions_parts_pm_per_V": {"r11": 10.8, "r51": 11.1, "r21": -10.9, "r22": -7.28, "r61": -5.11, "r13": 3.62}, "refractive_indices_for_light_polarised": {"at θ = 36° from z and φ = −9° from x": 2.15, "at θ = 83° from z and φ = 90° from x": 2.245, "at θ = 55° from z and φ = −175° from x": 2.304}}, "structure": {"cell": {"a": 5.383, "b": 5.403, "c": 5.868, "alpha": 116.13, "beta": 113.65, "gamma": 91.84}, "sites": [["Zn", "1a", 0, 0, 0], ["Ti", "1a", 0.4858, 0.4484, 0.9703], ["Sb", "1a", 0.3461, 0.7213, 0.5621], ["Sb", "1a", 0.8652, 0.3061, 0.5548], ["O", "1a", 0.1335, 0.2289, 0.8601], ["O", "1a", 0.1585, 0.258, 0.4075], ["O", "1a", 0.178, 0.6877, 0.8367], ["O", "1a", 0.6268, 0.1341, 0.8705], ["O", "1a", 0.6402, 0.6235, 0.3508], ["O", "1a", 0.6665, 0.6425, 0.8399]], "relaxed_in": "r²SCAN", "starting_structure": "a calculated one from the Alexandria database"}, "ground_state": {"method": "r²SCAN", "program": "dft", "energy_above_hull_meV_per_atom": 77, "magnetic_order": "none"}, "notes_on_the_results": {"notes": ["The electrons' response keeps r²SCAN's own gap, which is about 3.0 eV on its k-mesh, though a mesh can miss the band edges. The cell is clamped, as above its acoustic resonances, so the part that a piezoelectric strain adds is left out.", "The product n³r is largest for about the same light and field as r."]}, "run_times": {"this_property": ["r²SCAN DFPT Raman tensors and χ⁽²⁾ with their ground state (10 atoms, 100 k-points, further k-points of its own for the field's response): 44 s on 16 vCPUs (AMD EPYC).", "r²SCAN DFPT Γ-point phonons, permittivity and Born charges with their ground state (10 atoms, 120 k-points, further k-points of its own for the field's response): 38 s on 16 vCPUs (AMD EPYC).", "Together these used 22 vCPU-minutes."]}}